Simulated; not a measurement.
{"formula": "LiAl(NH2)4", "space_group": "P2_1/c", "property": "point defect", "of": {"defect": "Si on Al's site"}, "method": {"name": "DD-RSH-CAM supercell at one k-point, with the atoms held where r²SCAN+rVV10 left them after a search in PBEsol, and corrected for its size", "program": "VASP 6.6.1, with our DFT code for the band gap and the permittivities, and pydefect 0.10.1 for the correction", "known_error": "Seventeen donors' levels were 0.19 eV from measured ones on average, but the six deeper than 0.1 eV were 0.4 off and the worst 1.7."}, "notes": ["Charges from +1 to −1 were calculated, in a supercell of 112 atoms whose images lie 10.1 Å apart. There, at one mean-value k-point, away from Γ, VASP relaxed twelve defect structures with PBEsol, and then, with r²SCAN+rVV10, the best at each charge that the defect held. A relaxation stops, often at its first step in the second functional, once it is predicted to gain under 4 meV more in the first or 8 meV in the second, and that gain is counted. One that runs out of steps may have up to 50 meV left. The size correction (after Kumagai and Oba) uses a static permittivity of 3.7 to 4.4 by axis.", "Only the nearest neighbours are listed, so longer bonds may be left out.", "The remaining notes are on the crystal's structure and ground state.", "The gap in r²SCAN+rVV10 is typically 20 to 30% too narrow, by our tests."], "caution": "Some of these results are doubtful; see the notes after them.", "structure": {"cell": {"a": 7.173, "b": 7.07, "c": 11.601, "beta": 126.99}, "sites": [["Li", "4e", 0.1507, 0.0384, 0.3772], ["Al", "4e", 0.3631, 0.7373, 0.3569], ["N", "4e", 0.2063, 0.5404, 0.2252], ["N", "4e", 0.2578, 0.7409, 0.969], ["N", "4e", 0.2618, 0.5381, 0.75], ["N", "4e", 0.3113, 0.2382, 0.017], ["H", "4e", 0.1023, 0.6953, 0.4274], ["H", "4e", 0.1421, 0.5592, 0.6422], ["H", "4e", 0.2088, 0.5474, 0.1385], ["H", "4e", 0.2368, 0.2498, 0.5686], ["H", "4e", 0.2461, 0.115, 0.9605], ["H", "4e", 0.2525, 0.0942, 0.7633], ["H", "4e", 0.3657, 0.7203, 0.5742], ["H", "4e", 0.3913, 0.038, 0.2605]], "relaxed_in": "r²SCAN+rVV10", "starting_structure": "a calculated one from the Open Quantum Materials Database"}, "values": {"host_band_gap_eV": 7.44, "stable_charges": null, "transition_levels": [{"charges": "+1/-1", "above_valence_band_eV": null, "below_conduction_band_eV": null}]}, "ground_state": {"method": "r²SCAN+rVV10", "program": "our DFT code", "energy_above_hull_meV_per_atom": 0, "magnetic_order": "none"}, "notes_on_the_results": {"notes": ["VASP then ran DD-RSH-CAM on three of the defect's structures and on the perfect cell, with the atoms held. Those are the states that were stable in r²SCAN or might become so, and the hybrid hasn't tested any other charge. The valence-band top is the perfect cell's highest level, moved by r²SCAN's step from its k-point to the true top, and the gap of 7.4 eV is DD-RSH-CAM's by our DFT code. DD-RSH-CAM's share of exact exchange falls from 100% at short range to 39% at long range, which is the inverse of the crystal's electronic permittivity, and is half way between at 0.4 Å.", "As the Fermi level rises through the gap, the defect's charge seems to go from +1 to −1. (+1/−1) isn't settled: at a charge of 0, no state was found that holds its electron, but with a calculated band mass of 0.49 free-electron masses that would be bound too tightly for a hydrogen-like model. Whatever that state's energy, the charges +1 and −1 cross 6.83 eV above the valence-band top and 0.61 eV below the conduction-band bottom, so the donor level is at least that deep. The charge of −1 may not be stable at all, since the state at a charge of 0 may lie lower.", "Counting from the valence-band top, the study from r²SCAN+rVV10's energies, in HSE06's gap of 5.0 eV, has (+1/0) not settled.", "At a charge of +1, it has 4 N at 1.73 Å, where Al had 4 N at 1.87 Å. At a charge of −1, it has 3 N at 1.81 to 1.84 Å, where Al had 4 N at 1.87 Å (of which 1 N is now 3.22 Å away), and lies 0.5 Å off the site, and one N atom has moved 1.3 Å away from the defect's site.", "In DD-RSH-CAM some of the charge is in a band at a charge of 0, so that state is left out.", "These further numbers aren't settled. A state at a charge of 0 isn't counted, since some of the charge is in a band. If it is counted, then by DD-RSH-CAM's own states, at +1, 0 and −1, (+1/0) lies 0.67 eV below the conduction-band bottom, and (0/−1) lies 0.55 eV below the conduction-band bottom. The energy of so spread an electron depends on the cell. At its one k-point, the perfect crystal's lowest empty level lies 0.53 eV above the conduction-band bottom, and the electron gains up to 0.71 eV by exchange with itself.", "The remaining notes are on the crystal's structure and ground state.", "Learned potentials relaxed some other structures of this formula and put them higher, and DFT didn't calculate them, so one may still be lower."]}, "run_times": {"this_property": ["Our DFT code, r²SCAN DFPT permittivity and Born charges with their ground state (56 atoms, 24 k-points, further k-points of its own for the field's response): 22 s on 16 vCPUs (Intel Xeon).", "Our DFT code, RPA@r²SCAN dielectric matrix at one q-point with its ground state (56 atoms, 2 k-points, 1,960 empty bands, 150 eV screening cutoff): 3.3 min on 16 vCPUs (Intel Xeon).", "Our DFT code, DD-RSH-CAM single point (56 atoms, 12 k-points): 92 s on 16 vCPUs (Intel Xeon).", "Our DFT code, r²SCAN single point, 2 runs (56 atoms): 7 s (96 k-points) and 12 s (24 k-points) on 16 vCPUs.", "Our DFT code, r²SCAN single point with band energies, 3 runs (56 atoms): from 5 s (24 k-points, bands at 5 k-points) to 14 s (48 k-points, bands at 4 k-points) on 16 vCPUs, summing to 28 s.", "Our DFT code, HSE06 single point (56 atoms, 12 k-points): 1.9 min on 16 vCPUs (Intel Xeon).", "Our DFT code, r²SCAN DFPT Γ-point phonons, permittivity and Born charges with their ground state (56 atoms, 24 k-points, further k-points of its own for the field's response): 1.9 min on 16 vCPUs (Intel Xeon).", "pydefect, finite-size charge corrections, 13 runs: 2 to 3 s each on 4 vCPUs (AMD EPYC), summing to 27 s.", "Its runs, timed or not, include those on the perfect crystal, and the semilocal search for the defect's structures."]}}